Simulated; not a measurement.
{"title": "Infrared bands before and after a step. Inhibitor's displacement, on α-cristobalite SiO₂(101) with 4.9 single silanols per nm²: first SiMe₃(NMe₂) binds at O–H and loses NMe₂ as HNMe₂; and in this step HfCl₄ displaces the grafted silyl group, which leaves with Cl", "sort": "inhibitor's displacement", "process": "Steps of this sort occur in area-selective deposition. These molecules and this surface are one of many combinations that were calculated for comparison, and need not be a working process.", "equation": "O–SiMe₃* + HfCl₄ → O–HfCl₃* + SiMe₃Cl", "notation": "A star marks what is bound to the surface. The atoms before a grafted atom count the surface's hydrogens that its ligands have taken, and it may be bonded to more. Me is methyl and NMe₂ is dimethylamido.", "surface": "α-cristobalite SiO₂(101) with 4.9 single silanols per nm², carrying the product of O–H* + SiMe₃(NMe₂) → O–SiMe₃* + HNMe₂. Its Si atom is bonded to one O of the face's own", "molecules": ["SiMe₃(NMe₂), (dimethylamino)trimethylsilane (DMATMS)", "HfCl₄, hafnium tetrachloride"], "series": [{"series": "on α-cristobalite SiO₂(101) with 4.9 single silanols per nm²: first SiMe₃(NMe₂) binds at O–H and loses NMe₂ as HNMe₂; and in this step MCl₄ displaces the grafted silyl group, which leaves with Cl", "what_changes": "the central atom M", "here": "Hf"}, {"series": "on α-cristobalite SiO₂(101) with 4.9 single silanols per nm²: first SiMe₃(NMe₂) binds at O–H and loses NMe₂ as HNMe₂; and in this step HfL₄ displaces the grafted silyl group, which leaves with L", "what_changes": "the ligand L", "here": "Cl"}], "method": {"structures": "The slab was cut from the bulk crystal, with two sheets of tetrahedra. Its lowest layers are held at the bulk's places, and their cut bonds are capped with H. Its top was annealed with the learned potential PET-MAD-S 1.6, and r²SCAN+rVV10 then chose among several forms. The cell has r²SCAN+rVV10's own lattice constants. A learned potential (or in a few steps a rule) proposed the step's product, and r²SCAN+rVV10 in our DFT code relaxed it and the surface before the step. Lower forms may exist. The periodic cell is 12.86 by 12.86 Å at 99°, with about 10 Å of vacuum along z. For this record each method relaxed all but the 40 held atoms again, in that same cell, by our quasi-Newton optimiser on VASP's forces, to 0.015 eV/Å unless a doubt says otherwise.", "dft": "Plane-wave PAW DFT in VASP 6.6.1, with a cutoff of 520 eV, the Γ point alone, Gaussian smearing of 0.01 eV, a dipole correction, and no spin unless a note says so. A value is r²SCAN+rVV10's unless it names another method.", "vibrations": "Each method's force constants are from central differences of its forces, at ±0.03 Å, or ±0.015 Å for an H on C, N, O, F or another H. Only the atoms whose positions are listed move: the added and the reacting groups, some other groups whose bond to H the step stretches, shortens or turns, and some of the atoms that hold them. The others are held in place, and atoms that a translation of the slab relates share their constants.", "bands": "A band gathers nearby modes with one assignment, and gives their summed intensity and their mean wavenumber, weighted by the intensities of r²SCAN+rVV10's modes. Another method's modes, and those with every moving H replaced by D, are matched by overlap, and left out where that is poor. Modes under 300 cm⁻¹ aren't given, nor the slab's own, nor most that are dark because like groups move out of phase. A band's coupling is the kinetic energy that the held neighbours would have as free masses, as a share of its own. It's stated from 4%, where the band is less sure, and the band is left out from 8%, or from 30% for a ligand's own motion. Some that are given still lie among the slab's own phonons, and would mix with them.", "assignments": "Our code makes the assignments, by each bond's share of the potential energy and the bends' kinetic energies. Shares are rough for bends, and for bonds in a ring or a bridge, so a name with a share under half is unsure too. “On” lists a group's bonded neighbours, and a dash says nothing of a bond's order. Symmetric and antisymmetric compare a bridge's bonds to like atoms, and otherwise the like bonds of the atom that is named first. A skeletal bend changes the directions of the named atom's bonds to heavy atoms. Its share is scaled down above 1100 cm⁻¹, where such motion is mostly recoil. A group is called hydrogen-bonded if its H points towards a C, N, O or F within 2.2 Å, and weakly so within 2.6 Å. Those limits are 2.3 and 2.9 Å for a heavier chalcogen or halogen, and 1.8 and 2.05 Å for a hydride. A force constant is the Cartesian one between the bond's two atoms, along the bond, and not a valence one.", "intensities": "An intensity is the usual double-harmonic one, per mole of cells, for only the named directions of the field. The normal one is from the slope of the whole cell's dipole, so it includes the slab's screening, and is that for a field in the vacuum. That slope is found from the forces in fields of ±0.1 V/Å in PBEsol, and otherwise from the displacements. The in-plane one sums both directions, from PBEsol's Born charges by perturbation theory, with no dipole correction. These are rough on so few k-points, and what their sum misses zero by is taken off the slab's own heavy atoms. ", "anharmonicity": "“With anharmonicity” is an estimate for stretches of H, which takes each bond as a Morse oscillator whose exponent is from DFT's forces at ±0.06 Å, with one exponent for all of a carbon's H. It's rough for hydrogen-bonded groups."}, "known_errors": ["Against 27 measured bands of groups on oxides and nitrides, mostly as powders or films, r²SCAN+rVV10's wavenumbers (with anharmonicity for stretches of H, and otherwise harmonic) are a median 1.5% off, or 27 cm⁻¹, with 11 too high. 25 are within 6%, and the worst is 9% off. Of 24 differences of 20 cm⁻¹ or more between like bands, 19 have the right sign, and their median error is 60%. 2 more measured bands couldn't be matched with a calculated one. 1 hadn't finished, and couldn't turn the verdict. That missed our marks, which were a median of 2.5%, nine in ten within 6%, four signs in five, and differences to 50%.", "Intensities weren't checked on surfaces. In 21 measured bands of 8 small gases, r²SCAN+rVV10's are a median 18% off, and lie between 0.7 and 1.6 times the measured ones, which are themselves unsure by 10 to 20%.", "The former's intensities of over 10 km/mol changed by a median of under 1% (at most 87%).", "The former's intensities of over 10 km/mol changed by a median 3% (at most 25%).", "Wavenumbers are unscaled, and are for this one structure at rest, with its periodic images moving in phase. Overtones, Fermi resonances, line widths, temperature, other conformers and sites, and coupling to groups that are held are all left out."], "before_the_step": {"moving_atoms": "Si₆C₃H₁₃O₅", "modes_given": "39 of 81", "bands": [{"assignment": "O–H stretch of OH on Si", "at": "O105", "modes": 1, "harmonic_per_cm": {"r²SCAN+rVV10": 3783, "rev-vdW-DF2": 3653, "PBEsol": 3651}, "with_anharmonicity_per_cm": 3594, "harmonic_with_D_per_cm": 2755, "bond_Å": {"r²SCAN+rVV10": 0.963, "rev-vdW-DF2": 0.974, "PBEsol": 0.975}, "force_constant_eV_per_Å2": 48.9}, {"assignment": "O–H stretch of weakly hydrogen-bonded OH on Si", "at": "O104 O106", "modes": 2, "harmonic_per_cm": {"r²SCAN+rVV10": 3751, "rev-vdW-DF2": 3608, "PBEsol": 3574}, "range_per_cm": [3742, 3760], "with_anharmonicity_per_cm": 3556, "harmonic_with_D_per_cm": 2732, "bond_Å": {"r²SCAN+rVV10": 0.965, "rev-vdW-DF2": 0.977, "PBEsol": 0.98}, "force_constant_eV_per_Å2": 48.6, "hydrogen_bond": "2.42 Å from H to O"}, {"assignment": "O–H stretch of weakly hydrogen-bonded OH on Si", "at": "O97", "modes": 1, "harmonic_per_cm": {"r²SCAN+rVV10": 3696, "rev-vdW-DF2": 3542, "PBEsol": 3506}, "with_anharmonicity_per_cm": 3499, "harmonic_with_D_per_cm": 2692, "bond_Å": {"r²SCAN+rVV10": 0.968, "rev-vdW-DF2": 0.981, "PBEsol": 0.984}, "force_constant_eV_per_Å2": 47.1, "hydrogen_bond": "2.34 Å from H to O"}, {"assignment": "antisymmetric C–H stretch of CH₃ on Si", "at": "C113 C117 C121", "modes": 6, "harmonic_per_cm": {"r²SCAN+rVV10": 3094, "rev-vdW-DF2": 3010, "PBEsol": 3036}, "range_per_cm": [3089, 3098], "by_field_per_cm": {"normal": 3097, "in_plane": 3091}, "with_anharmonicity_per_cm": 2968, "harmonic_with_D_per_cm": 2288, "normal_intensity_km_per_mol": {"r²SCAN+rVV10": 17, "rev-vdW-DF2": 14, "PBEsol": 7.8}, "in_plane_intensity_km_per_mol": {"PBEsol": 15}, "bond_Å": {"r²SCAN+rVV10": 1.095, "rev-vdW-DF2": 1.103, "PBEsol": 1.104}, "force_constant_eV_per_Å2": 30.0}, {"assignment": "symmetric C–H stretch of CH₃ on Si", "at": "C113 C117 C121", "modes": 3, "harmonic_per_cm": {"r²SCAN+rVV10": 3008, "rev-vdW-DF2": 2931, "PBEsol": 2945}, "with_anharmonicity_per_cm": 2882, "harmonic_with_D_per_cm": 2162, "normal_intensity_km_per_mol": {"r²SCAN+rVV10": 2.1, "rev-vdW-DF2": 2.5, "PBEsol": 1.6}, "in_plane_intensity_km_per_mol": {"PBEsol": 6.9}, "bond_Å": {"r²SCAN+rVV10": 1.095, "rev-vdW-DF2": 1.103, "PBEsol": 1.104}, "force_constant_eV_per_Å2": 30.0}, {"assignment": "antisymmetric deformation of CH₃ on Si", "at": "C113 C117 C121", "modes": 6, "harmonic_per_cm": {"r²SCAN+rVV10": 1455, "rev-vdW-DF2": 1414, "PBEsol": 1388}, "range_per_cm": [1434, 1465], "by_field_per_cm": {"normal": 1460, "in_plane": 1448}, "harmonic_with_D_per_cm": 1049, "normal_intensity_km_per_mol": {"r²SCAN+rVV10": 9.4, "rev-vdW-DF2": 9.1, "PBEsol": 11}, "in_plane_intensity_km_per_mol": {"PBEsol": 6.3}}, {"assignment": "umbrella of CH₃ on Si", "at": "C113 C117 C121", "modes": 3, "harmonic_per_cm": {"r²SCAN+rVV10": 1272, "rev-vdW-DF2": 1243, "PBEsol": 1216}, "range_per_cm": [1268, 1279], "harmonic_with_D_per_cm": 1013, "normal_intensity_km_per_mol": {"r²SCAN+rVV10": 19, "rev-vdW-DF2": 17, "PBEsol": 20}, "in_plane_intensity_km_per_mol": {"PBEsol": 99}}, {"assignment": "antisymmetric Si–O stretch of O on two Si", "at": "O98", "modes": 1, "harmonic_per_cm": {"r²SCAN+rVV10": 1085, "rev-vdW-DF2": 1042, "PBEsol": 1056}, "harmonic_with_D_per_cm": 1085, "normal_intensity_km_per_mol": {"r²SCAN+rVV10": 350, "rev-vdW-DF2": 340, "PBEsol": 350}, "in_plane_intensity_km_per_mol": {"PBEsol": 12}, "bond_Å": {"r²SCAN+rVV10": 1.626, "rev-vdW-DF2": 1.64, "PBEsol": 1.637}, "force_constant_eV_per_Å2": 25.6}, {"assignment": "bend of OH on Si", "at": "O97 O104 O106", "share_percent": 45, "mixed_with": "Si–O stretch of OH on Si (34%); motion of the slab's own bonds (20%)", "modes": 2, "harmonic_per_cm": {"r²SCAN+rVV10": 976, "rev-vdW-DF2": 965, "PBEsol": 978}, "range_per_cm": [964, 984], "normal_intensity_km_per_mol": {"r²SCAN+rVV10": 0.5, "rev-vdW-DF2": 14, "PBEsol": 11}}, {"assignment": "Si–O stretch of OH on Si", "at": "O97 O104 O105 O106", "share_percent": 52, "mixed_with": "bend of OH on Si (26%); motion of the slab's own bonds (19%)", "modes": 5, "harmonic_per_cm": {"r²SCAN+rVV10": 920, "rev-vdW-DF2": 895, "PBEsol": 903}, "range_per_cm": [894, 976], "harmonic_with_D_per_cm": 902, "bond_Å": {"r²SCAN+rVV10": 1.629, "rev-vdW-DF2": 1.644, "PBEsol": 1.64}, "force_constant_eV_per_Å2": 26.4}, {"assignment": "bend of OH on Si", "at": "O104", "share_percent": 39, "mixed_with": "Si–O stretch of OH on Si (36%); motion of the slab's own bonds (16%)", "modes": 1, "harmonic_per_cm": {"r²SCAN+rVV10": 885, "rev-vdW-DF2": 866, "PBEsol": 874}, "normal_intensity_km_per_mol": {"r²SCAN+rVV10": 0.4, "rev-vdW-DF2": 0.5, "PBEsol": 6.7}, "in_plane_intensity_km_per_mol": {"PBEsol": 44}}, {"assignment": "rock of CH₃ on Si", "at": "C113 C117 C121", "share_percent": 68, "modes": 3, "harmonic_per_cm": {"r²SCAN+rVV10": 856, "rev-vdW-DF2": 839, "PBEsol": 830}, "range_per_cm": [852, 875], "by_field_per_cm": {"normal": 875, "in_plane": 855}, "normal_intensity_km_per_mol": {"r²SCAN+rVV10": 25, "rev-vdW-DF2": 24, "PBEsol": 40}}, {"assignment": "rock of CH₃ on Si", "at": "C113 C117 C121", "share_percent": 58, "mixed_with": "antisymmetric Si–C stretch of CH₃ on Si (27%)", "modes": 2, "harmonic_per_cm": {"r²SCAN+rVV10": 763, "rev-vdW-DF2": 748, "PBEsol": 740}, "range_per_cm": [758, 768], "harmonic_with_D_per_cm": 622, "normal_intensity_km_per_mol": {"r²SCAN+rVV10": 0.2, "rev-vdW-DF2": 0.3, "PBEsol": 0.2}, "in_plane_intensity_km_per_mol": {"PBEsol": 86}}, {"assignment": "rock of CH₃ on Si", "at": "C113 C117 C121", "share_percent": 64, "mixed_with": "antisymmetric Si–C stretch of CH₃ on Si (22%)", "coupling_percent": 7, "modes": 2, "harmonic_per_cm": {"r²SCAN+rVV10": 666, "rev-vdW-DF2": 659, "PBEsol": 641}, "range_per_cm": [665, 694], "harmonic_with_D_per_cm": 502, "normal_intensity_km_per_mol": {"r²SCAN+rVV10": 0.1, "rev-vdW-DF2": 0.4, "PBEsol": 0.1}, "in_plane_intensity_km_per_mol": {"PBEsol": 33}}, {"assignment": "symmetric Si–C stretch of CH₃ on Si", "at": "C113 C117 C121", "share_percent": 72, "mixed_with": "symmetric Si–O stretch of O on two Si (16%)", "coupling_percent": 10, "modes": 1, "harmonic_per_cm": {"r²SCAN+rVV10": 600, "rev-vdW-DF2": 579, "PBEsol": 586}, "harmonic_with_D_per_cm": 545, "in_plane_intensity_km_per_mol": {"PBEsol": 1.7}, "bond_Å": {"r²SCAN+rVV10": 1.86, "rev-vdW-DF2": 1.871, "PBEsol": 1.864}, "force_constant_eV_per_Å2": 15.3}], "strongest_left_out_for_their_coupling": ["torsion of OH on Si", "antisymmetric Si–C stretch of CH₃ on Si"], "agreement": "rev-vdW-DF2's wavenumbers lie a mean 2.7% below r²SCAN+rVV10's, and it agrees on the order of 22 of 22 pairs of bands 20 to 200 cm⁻¹ apart. PBEsol's wavenumbers lie a mean 2.9% below r²SCAN+rVV10's, and it agrees on the order of 22 of 22 pairs of bands 20 to 200 cm⁻¹ apart."}, "after_the_step": {"moving_atoms": "HfSi₅H₄O₅Cl₃", "modes_given": "14 of 54", "bands": [{"assignment": "O–H stretch of weakly hydrogen-bonded OH on Si", "at": "O97 O106", "modes": 2, "harmonic_per_cm": {"r²SCAN+rVV10": 3777, "rev-vdW-DF2": 3645, "PBEsol": 3601}, "with_anharmonicity_per_cm": 3585, "harmonic_with_D_per_cm": 2752, "bond_Å": {"r²SCAN+rVV10": 0.963, "rev-vdW-DF2": 0.974, "PBEsol": 0.978}, "force_constant_eV_per_Å2": 49.1, "hydrogen_bond": "2.53 Å from H to Cl or O"}, {"assignment": "O–H stretch of hydrogen-bonded OH on Si", "at": "O105", "modes": 1, "harmonic_per_cm": {"r²SCAN+rVV10": 3635, "rev-vdW-DF2": 3488, "PBEsol": 3442}, "with_anharmonicity_per_cm": 3418, "harmonic_with_D_per_cm": 2648, "bond_Å": {"r²SCAN+rVV10": 0.969, "rev-vdW-DF2": 0.981, "PBEsol": 0.985}, "force_constant_eV_per_Å2": 45.3, "hydrogen_bond": "2.26 Å from H to Cl"}, {"assignment": "O–H stretch of hydrogen-bonded OH on Hf and Si", "at": "O104", "modes": 1, "harmonic_per_cm": {"r²SCAN+rVV10": 3536, "rev-vdW-DF2": 3391, "PBEsol": 3275}, "with_anharmonicity_per_cm": 3325, "harmonic_with_D_per_cm": 2576, "normal_intensity_km_per_mol": {"r²SCAN+rVV10": 0.1, "rev-vdW-DF2": 0.4, "PBEsol": 1.5}, "bond_Å": {"r²SCAN+rVV10": 0.978, "rev-vdW-DF2": 0.99, "PBEsol": 0.997}, "force_constant_eV_per_Å2": 42.9, "hydrogen_bond": "2.14 Å from H to O"}, {"assignment": "bend of OH on Hf and Si", "at": "O104", "modes": 1, "harmonic_per_cm": {"r²SCAN+rVV10": 1141, "rev-vdW-DF2": 1124, "PBEsol": 1149}, "harmonic_with_D_per_cm": 871}, {"assignment": "Si–O stretch of O on Hf and Si", "at": "O98", "share_percent": 53, "mixed_with": "Hf–O stretch of O on Hf and Si (26%)", "modes": 1, "harmonic_per_cm": {"r²SCAN+rVV10": 1031, "rev-vdW-DF2": 999, "PBEsol": 1010}, "harmonic_with_D_per_cm": 1033, "bond_Å": {"r²SCAN+rVV10": 1.62, "rev-vdW-DF2": 1.631, "PBEsol": 1.629}, "force_constant_eV_per_Å2": 23.4}, {"assignment": "Si–O stretch of OH on Si", "at": "O105 O106", "share_percent": 69, "mixed_with": "motion of the slab's own bonds (20%)", "modes": 2, "harmonic_per_cm": {"r²SCAN+rVV10": 984, "rev-vdW-DF2": 958, "PBEsol": 969}, "range_per_cm": [967, 989], "by_field_per_cm": {"normal": 973, "in_plane": 985}, "harmonic_with_D_per_cm": 959, "normal_intensity_km_per_mol": {"r²SCAN+rVV10": 17, "rev-vdW-DF2": 2.7, "PBEsol": 4.6}, "in_plane_intensity_km_per_mol": {"PBEsol": 170}, "bond_Å": {"r²SCAN+rVV10": 1.615, "rev-vdW-DF2": 1.629, "PBEsol": 1.624}, "force_constant_eV_per_Å2": 28.7}, {"assignment": "Si–O stretch of OH on Si", "at": "O97", "share_percent": 72, "mixed_with": "motion of the slab's own bonds (20%)", "modes": 1, "harmonic_per_cm": {"r²SCAN+rVV10": 931, "rev-vdW-DF2": 903, "PBEsol": 911}, "harmonic_with_D_per_cm": 908, "bond_Å": {"r²SCAN+rVV10": 1.634, "rev-vdW-DF2": 1.648, "PBEsol": 1.643}, "force_constant_eV_per_Å2": 25.3}, {"assignment": "bend of OH on Si", "at": "O97 O105 O106", "share_percent": 62, "mixed_with": "Si–O stretch of OH on Si (20%); motion of the slab's own bonds (16%)", "coupling_percent": 4, "modes": 3, "harmonic_per_cm": {"r²SCAN+rVV10": 878, "rev-vdW-DF2": 860, "PBEsol": 858}, "range_per_cm": [859, 909], "by_field_per_cm": {"normal": 889, "in_plane": 875}}, {"assignment": "Si–O stretch of OH on Hf and Si", "at": "O104", "coupling_percent": 4, "modes": 1, "harmonic_per_cm": {"r²SCAN+rVV10": 829, "rev-vdW-DF2": 799, "PBEsol": 807}, "harmonic_with_D_per_cm": 810, "normal_intensity_km_per_mol": {"r²SCAN+rVV10": 30, "rev-vdW-DF2": 31, "PBEsol": 28}, "bond_Å": {"r²SCAN+rVV10": 1.675, "rev-vdW-DF2": 1.688, "PBEsol": 1.685}, "force_constant_eV_per_Å2": 18.7}, {"assignment": "torsion of OH on Si", "at": "O105", "modes": 1, "harmonic_per_cm": {"r²SCAN+rVV10": 503, "rev-vdW-DF2": 501, "PBEsol": 527}, "harmonic_with_D_per_cm": 365}], "strongest_left_out_for_their_coupling": ["torsion of OH on Si", "Hf–Cl stretch of Cl on Hf", "bend of OH on Hf and Si", "antisymmetric Hf–Cl stretch of Cl on Hf", "skeletal bend at Hf on three Cl and two O", "Hf–O stretch of OH on Hf and Si"], "agreement": "rev-vdW-DF2's wavenumbers lie a mean 2.8% below r²SCAN+rVV10's, and it agrees on the order of 13 of 13 pairs of bands 20 to 200 cm⁻¹ apart. PBEsol's wavenumbers lie a mean 2.3% below r²SCAN+rVV10's, and it agrees on the order of 13 of 13 pairs of bands 20 to 200 cm⁻¹ apart."}, "difference_spectrum": {"about": "r²SCAN+rVV10's harmonic spectrum of the moving groups alone, after the step less before, for a field along the normal, with Gaussian lines 20 cm⁻¹ wide at half height. These are its largest peaks above 1060 cm⁻¹ that come from the bands given, each as the km/mol of one line of the same height. A band that only shifts makes a loss beside a gain, though one of the two can be too low or too weak to be listed. Gases aren't included. Nor are any groups that were held, whose intensities can change by as much or more, as an adsorbate screens or turns them.", "peaks": [{"per_cm": 3794, "mostly": "O–H stretch of OH on Si"}, {"per_cm": 3774, "mostly": "O–H stretch of weakly hydrogen-bonded OH on Si"}, {"per_cm": 3743, "mostly": "O–H stretch of weakly hydrogen-bonded OH on Si"}, {"per_cm": 3696, "mostly": "O–H stretch of weakly hydrogen-bonded OH on Si"}, {"per_cm": 3635, "mostly": "O–H stretch of hydrogen-bonded OH on Si"}, {"per_cm": 3097, "loss": 16, "mostly": "antisymmetric C–H stretch of CH₃ on Si"}, {"per_cm": 3010, "mostly": "symmetric C–H stretch of CH₃ on Si"}, {"per_cm": 1464, "loss": 7.2, "mostly": "antisymmetric deformation of CH₃ on Si"}, {"per_cm": 1275, "mostly": "umbrella of CH₃ on Si"}, {"per_cm": 1141, "mostly": "bend of OH on Hf and Si"}, {"per_cm": 1085, "loss": 350, "mostly": "antisymmetric Si–O stretch of O on two Si"}], "held_groups": "By PBEsol's forces in fields of ±0.1 V/Å, and with each bond as a local mode, the held bonds' stretches' summed normal intensity goes from 24 to 30 km/mol for 3 O–H."}, "run_times": ["r²SCAN+rVV10 relaxation in VASP, after a rough warm-up in PBEsol, 2 runs (115 to 124 atoms): 579 to 1,143 s each on 32 vCPUs (AMD EPYC).", "r²SCAN+rVV10 force constants and dipole derivatives by finite differences in VASP, after a rough warm-up in PBEsol, 20 runs (115 to 124 atoms): 1,273 to 10,915 s each on 32 vCPUs (AMD EPYC, Intel Xeon).", "rev-vdW-DF2 relaxation in VASP, after a rough warm-up in PBEsol, 2 runs (115 to 124 atoms): 1,148 to 1,620 s each on 16 vCPUs (AMD EPYC).", "rev-vdW-DF2 force constants and dipole derivatives by finite differences in VASP, after a rough warm-up in PBEsol, 16 runs (115 to 124 atoms): 882 to 23,490 s each on 16 vCPUs (AMD EPYC, Intel Xeon).", "PBEsol relaxation in VASP, after a rough warm-up in PBEsol, 2 runs (115 to 124 atoms): 1,044 to 1,532 s each on 16 vCPUs (AMD EPYC).", "PBEsol force constants and dipole derivatives by finite differences in VASP, after a rough warm-up in PBEsol, 16 runs (115 to 124 atoms): 412 to 3,899 s each on 16 vCPUs (AMD EPYC, Intel Xeon).", "PBEsol Born charges by perturbation theory in VASP, after a rough warm-up in PBEsol, 2 runs (115 to 124 atoms): 2,237 to 3,126 s each on 16 vCPUs (AMD EPYC, Intel Xeon).", "PBEsol forces in two fields along the normal in VASP, after a rough warm-up in PBEsol, 2 runs (115 to 124 atoms): 406 to 413 s each on 16 vCPUs (AMD EPYC, Intel Xeon)."]}